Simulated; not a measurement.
{"formula": "CsGeB3O7", "space_group": "Pna2_1", "property": "an insulator's quasiparticle gap, as photoemission measures it", "method": {"name": "G₀W₀, starting from the crystal as relaxed in r²SCAN", "program": "dft", "settings": {"start": "HSE06"}, "as_run": ["G₀W₀ from HSE06, by the DFT code, on the structure that r²SCAN relaxed in the DFT code, with the screening's full dependence on frequency and without spin–orbit coupling or phonons."], "by_quantity": ["band gap, least direct gap: G₀W₀ from HSE06"], "in_general": "One step of many-body perturbation theory corrects a starting functional's band edges for screened exchange and correlation. Excitons, phonons and spin–orbit coupling, which usually lower absorption edges, are left out. Started from r²SCAN it averaged 0.1 eV above 24 simple solids' measured gaps, and started from HSE06 0.3, scattering by 0.2. From r²SCAN, shallow filled d levels left gaps too narrow, by 1.4 eV in CuCl and 0.5 in ZnO, probably partly because our basis is incomplete. The DFT code calculates the quasiparticle levels. Our own scripts extrapolate them in plane waves and k-points, interpolate the corrections onto the crystal's denser bands, and for heavy atoms may estimate spin–orbit coupling from its effect in r²SCAN."}, "notes": ["G₀W₀ from HSE06, by the DFT code, on the structure that r²SCAN relaxed in the DFT code, with the screening's full dependence on frequency and without spin–orbit coupling or phonons."], "values": {"band_gap_by_G₀W₀_from_HSE06_in_eV": 8.72, "least_direct_gap_by_G₀W₀_from_HSE06_in_eV": 8.72, "excess_of_the_least_direct_gap_over_the_band_gap_by_G₀W₀_from_HSE06_in_eV": 0}, "structure": {"cell": {"a": 9.58, "b": 9.855, "c": 7.018}, "sites": [["Cs", "4a", 0.0035, 0.1723, 0], ["Ge", "4a", 0.2275, 0.3891, 0.4876], ["B", "4a", 0.0411, 0.718, 0.9531], ["B", "4a", 0.1517, 0.5644, 0.1919], ["B", "4a", 0.1733, 0.509, 0.8612], ["O", "4a", 0.0744, 0.6741, 0.1477], ["O", "4a", 0.0932, 0.6159, 0.8129], ["O", "4a", 0.1043, 0.8507, 0.9147], ["O", "4a", 0.1095, 0.2625, 0.4307], ["O", "4a", 0.1856, 0.5459, 0.3802], ["O", "4a", 0.1997, 0.4767, 0.0523], ["O", "4a", 0.2356, 0.4222, 0.7346]], "relaxed_in": "r²SCAN", "starting_structure": "a measured one from the Crystallography Open Database"}, "notes_on_the_results": {"notes": ["Band gap by G₀W₀: 8.72 eV, direct, at Γ. Other k-points, in another valley or along a flat band, lie so near an edge in energy that whether the gap is direct is too close to tell. Taken at face value, the valence band is 0.04 eV lower at a point near k = (0, 0, 0.33) than at Γ. Here k is in the reciprocal axes of the conventional cell.", "In HSE06, G₀W₀'s two edge states lie 6.72 eV apart. With bare exact exchange in place of HSE06's exchange and correlation they would lie 15.5 eV apart, so screening takes back 6.7 eV. The quasiparticles' weights Z are 0.82 at the top and 0.88 at the bottom.", "Convergence: 12 k-points, with the screening and the empty bands cut off at 100 eV, give an unconverged 8.25 eV. Extrapolating the mesh, from 4 and 12 points, changes that by −0.01 eV. Extrapolating the basis, by runs with harder PAW files and cutoffs of up to 260 eV on a coarser mesh, from r²SCAN, and by a remainder that is fitted to higher cutoffs in small cells, changes it by +0.49 eV. The numerical error is about ±0.09 eV, mostly from the basis.", "Spin–orbit coupling changes r²SCAN's gap by under 0.02 eV."], "on_the_method": {"caveats": ["The numerical error is about ±0.09 eV, mostly from the basis."], "uncertainty_of_the_calculation": {"band gap": "0.09 eV"}}}, "run_times": {"this_calculation": ["G₀W₀@HSE06 quasiparticle energies with their ground state (48 atoms, 4 k-points, 1,653 bands, 100 eV screening cutoff): 2.0 min on 16 vCPUs (Intel Xeon).", "G₀W₀@HSE06 quasiparticle energies with their ground state (48 atoms, 12 k-points, 1,653 bands, 100 eV screening cutoff): 8.3 min on 60 vCPUs (AMD EPYC).", "G₀W₀@r²SCAN quasiparticle energies with their ground state (48 atoms, 2 k-points, 1,653 bands, 100 eV screening cutoff): 3.5 min on 4 vCPUs (Intel Xeon).", "G₀W₀@r²SCAN quasiparticle energies with their ground state (48 atoms, 2 k-points, 1,767 bands, 105 eV screening cutoff): 92 s on 16 vCPUs (AMD EPYC).", "G₀W₀@r²SCAN quasiparticle energies with their ground state, 2 runs (48 atoms, 2 k-points): 2.1 min (3,337 bands, 165 eV screening cutoff) and 5.8 min (6,456 bands, 260 eV screening cutoff) on 60 vCPUs (AMD EPYC).", "r²SCAN single point with band energies (48 atoms, 16 k-points, bands at 4 k-points): 15 s on 16 vCPUs (AMD EPYC).", "r²SCAN+SOC single point with band energies (48 atoms, 16 k-points, with a search for the band edges over many further k-points): 1.9 min on 16 vCPUs (Intel Xeon).", "Together these used 18 vCPU-hours."]}}